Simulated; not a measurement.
{"formula": "MgTiO3", "space_group": "R-3", "property": "spin–orbit splittings at the band edges", "method": {"name": "r²SCAN with spin–orbit coupling", "program": "dft", "known_error": "In our tests on 11 semiconductors with no atom heavier than tellurium, r²SCAN's split-off energies were typically 5% under the measured ones (in Carrier and Wei, arXiv:cond-mat/0403409), while its gaps are usually too narrow, and its spin splittings have had only one test against measurement (Sakano et al., arXiv:1205.3005)."}, "notes": ["The bands, and so the gap, were made self-consistent with spin–orbit coupling, with no atom moved.", "The crystal has an inversion, which with time reversal keeps every level twofold, so no band's spins are split.", "Coordinates of k are in the reciprocal axes of the conventional cell.", "The remaining notes are on the crystal's structure and ground state.", "In a wide-gap oxide of Ti, V, Nb, Ta, Mo or W, the gap in r²SCAN is typically 0 to 15% below the measured edge of absorption, by our tests."], "structure": {"cell": {"a": 5.054, "c": 13.879}, "sites": [["Mg", "6c", 0, 0, 0.1454], ["Ti", "6c", 0, 0, 0.356], ["O", "18f", 0.0177, 0.3717, 0.92]], "relaxed_in": "r²SCAN", "starting_structure": "a measured one from the Crystallography Open Database"}, "values": {"r²SCAN_gap_without_the_coupling_eV": 4.06, "r²SCAN_gap_with_the_coupling_eV": 4.06, "valence_top_at": "near k = (0.43, −0.41, 0.33)", "conduction_bottom_at": "near k = (0.17, 0.34, 0.48)", "valence_spin_splitting_meV": 0, "valence_spin_splitting_coefficient_α_eV_Å": 0, "conduction_spin_splitting_meV": 0, "conduction_spin_splitting_coefficient_α_eV_Å": 0}, "measured": ["Measured: band gap 3.7 eV (geikielite)."], "ground_state": {"method": "r²SCAN", "program": "dft", "energy_above_hull_meV_per_atom": 0, "magnetic_order": "none"}, "notes_on_the_results": {"notes": ["Without the coupling, neither edge is a threefold level that lies clear of the other bands, so no split-off energy is given."]}, "run_times": {"this_property": ["r²SCAN+SOC single point with band energies (10 atoms, 98 k-points, with a search for the band edges): 1.8 min on 16 vCPUs (Intel Xeon)."]}}